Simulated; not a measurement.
{"material": "amorphous Al₇₉Sr₂₁ oxide", "family": "amorphous high-κ oxides", "design": {"base": "Al", "second": "Sr", "second_percent": 21, "third": null, "third_percent": 0, "fourth": null, "fourth_percent": 0, "nitrogen": 0}, "nominal_atomic_percent": {"Al": 32.99, "O": 58.25, "Sr": 8.77}, "method": "One cell of this glass, which learned potentials quenched from the melt and DFT then relaxed. One cell's values scatter about the glass's. Springs kept the hot anions from pairing. So fast a quench leaves more disorder than a real glass has, and the composition may really crystallise or unmix. VASP then calculated the cells in r²SCAN+rVV10 at one k-point, without spin. A cell counts as relaxed if no force is over 0.15 eV/Å. A learned potential proposes how the ions follow a strain or a field, and directions in which it slides are pinned. That can leave one cell's modulus a fifth too high. The moduli are Voigt's averages, an upper bound. Neighbours are counted within 1.32 times the cation's usual distance to its three nearest anions, and their means are over the cations. The mean bond length averages each kind of bond's median. The formation energy is from the elements' crystals and molecules, whose runs had their own cutoff and k-meshes, with no correction. The electrons' responses are plain r²SCAN's. The spectrum is of independent electrons on a finer mesh, with the empty bands raised by HSE06's shift. Tauc's line is fitted where α is 30,000 to 200,000 per cm, and no gap is given where it ends well below the cells' lowest transitions. The index is at 633 nm, from ε∞ in a finite field, with that spectrum's dispersion.", "check_against_measurements": {"summary": "Against measurements on dense films and bulk glasses of oxides and oxynitrides, this method's mean error, and its root-mean-square error in a change, were: density 1% low and 5% (45 cases); Young's modulus 18% low and 21% (29 cases); index 1% high and 3% (34 cases); dielectric constant κ 3% low and 37% (76 cases); Tauc gap 13% low and 23% (31 cases, and 1 with no value). Over amorphous materials of all sorts, they were 1% high and 2% for 50 bond lengths, and 1% high and 13% for 53 coordination numbers. No formation energy or thermal conductivity was compared.", "properties": {"density": {"bar": "met", "least_change_taken_as_resolved": "12%"}, "Young's modulus": {"bar": "missed, with an error in a change of 21% (23% among films), against a bar of 11% and 64% for predicting no change", "least_change_taken_as_resolved": "26%"}, "refractive index": {"bar": "missed, with an error in a change of 4.1% among films, against a bar of 3.5% and 19% for predicting no change", "least_change_taken_as_resolved": "7%"}, "dielectric constant κ": {"bar": "missed, with an error in a change of 37% (45% among films), against a bar of 15% and 90% for predicting no change", "least_change_taken_as_resolved": "57%"}, "Tauc gap": {"bar": "missed, with an error in a change of 23%, against a bar of 9% and 39% for predicting no change", "least_change_taken_as_resolved": "26%"}, "mean bond length": {"bar": "missed, with an error in a change of 2.7% among films, against a bar of 2% and 22% for predicting no change", "least_change_taken_as_resolved": "4%"}, "mean coordination number": {"bar": "missed, with an error in a change of 13% (15% among films), against a bar of 10% and 69% for predicting no change", "least_change_taken_as_resolved": "17%"}}}, "atoms_in_the_cell": {"Al": 34, "O": 60, "Sr": 9}, "density_g_per_cm3": 3.452, "youngs_modulus_gpa": 122.77, "mean_coordination": 4.837, "mean_bond_length_angstrom": 2.02, "formation_energy_ev_per_atom": -3.25, "static_dielectric_constant": 8.844, "refractive_index": 1.682, "tauc_gap_ev": 5.172, "bulk_modulus_gpa": 92.878, "shear_modulus_gpa": 47.968, "electronic_dielectric_constant": 2.781, "hse06_gap_between_levels_at_gamma_ev": 5.133, "failures": [], "structure_from_the_learned_potential": {"cubic_cell_side_angstrom": 10.861, "positions_angstrom": {"Al": [[0.807, 0.24, 0.656], [5.519, 2.154, 9.736], [0.784, 2.892, 9.469], [0.814, 2.968, 6.263], [7.721, 3.559, 2.756], [8.805, 8.693, 8.262], [10.397, 8.079, 1.547], [3.485, 2.976, 5.4], [6.782, 10.497, 9.118], [1.377, 8.36, 4.079], [6.217, 1.44, 6.676], [6.478, 4.194, 5.12], [8.566, 9.5, 0.143], [2.544, 8.513, 7.042], [3.737, 1.456, 1.045], [8.799, 2.602, 5.059], [6.567, 4.415, 10.428], [5.566, 8.705, 7.719], [4.115, 7.501, 10.022], [6.272, 10.398, 1.449], [10.42, 7.923, 6.609], [9.009, 0.531, 2.71], [7.955, 8.742, 3.237], [1.979, 6.0, 2.418], [7.126, 6.808, 9.919], [3.351, 10.376, 9.487], [3.05, 0.551, 6.762], [3.558, 4.225, 10.339], [4.31, 3.857, 2.654], [1.72, 5.898, 5.788], [10.277, 4.845, 0.91], [7.249, 7.115, 5.963], [2.754, 8.838, 1.416], [8.442, 10.597, 5.628]], "O": [[2.372, 3.463, 9.42], [2.294, 0.223, 8.264], [6.036, 4.035, 3.076], [10.512, 9.551, 0.511], [6.907, 5.443, 6.267], [8.574, 8.389, 1.654], [8.67, 10.557, 9.447], [0.736, 4.756, 2.155], [8.649, 7.221, 7.089], [1.637, 7.441, 1.394], [0.022, 6.196, 6.216], [8.824, 4.11, 1.567], [10.44, 3.391, 5.09], [5.61, 7.379, 9.041], [6.295, 9.235, 2.805], [8.726, 10.164, 3.926], [6.331, 5.934, 0.423], [9.394, 9.457, 6.532], [2.665, 9.172, 3.168], [4.208, 1.085, 10.22], [4.957, 10.087, 8.637], [7.18, 9.323, 7.872], [10.486, 0.949, 1.943], [10.192, 6.543, 0.711], [8.146, 4.266, 4.333], [2.767, 6.786, 6.837], [5.644, 7.797, 6.255], [7.174, 2.771, 6.019], [1.981, 1.669, 5.818], [2.111, 4.169, 5.91], [3.351, 5.941, 10.111], [6.737, 2.739, 0.049], [10.672, 8.375, 8.316], [1.103, 8.652, 5.852], [0.1, 2.857, 7.825], [7.589, 5.21, 9.256], [4.977, 0.589, 1.934], [3.028, 8.474, 8.863], [4.442, 1.622, 6.354], [10.681, 8.181, 3.297], [3.997, 3.278, 0.983], [3.472, 9.782, 6.236], [3.461, 2.705, 3.661], [8.314, 1.994, 3.396], [7.785, 7.365, 4.294], [6.487, 1.359, 8.475], [10.563, 4.036, 10.264], [6.583, 9.758, 10.721], [5.093, 3.879, 9.424], [3.623, 5.453, 2.496], [4.251, 8.211, 0.752], [4.764, 4.162, 5.489], [0.376, 1.295, 10.127], [8.39, 7.99, 9.876], [2.107, 1.208, 1.48], [9.336, 1.186, 5.955], [1.744, 6.552, 4.123], [2.303, 9.983, 0.12], [7.984, 0.141, 1.362], [6.707, 0.058, 5.747]], "Sr": [[4.738, 5.516, 7.454], [4.699, 10.412, 4.218], [1.068, 2.467, 3.135], [10.719, 0.216, 7.937], [0.989, 6.933, 9.799], [5.573, 6.889, 2.424], [8.993, 1.946, 10.791], [9.895, 5.825, 3.921], [9.039, 4.764, 7.481]]}}, "structure_relaxed_by_dft": {"cubic_cell_side_angstrom": 10.864, "positions_angstrom": {"Al": [[0.81, 0.238, 0.646], [5.514, 2.149, 9.739], [0.789, 2.89, 9.467], [0.809, 2.975, 6.265], [7.715, 3.551, 2.753], [8.807, 8.718, 8.268], [10.404, 8.08, 1.555], [3.487, 2.977, 5.407], [6.777, 10.492, 9.117], [1.373, 8.366, 4.084], [6.219, 1.442, 6.678], [6.483, 4.201, 5.127], [8.571, 9.494, 0.143], [2.547, 8.52, 7.042], [3.736, 1.451, 1.047], [8.798, 2.616, 5.063], [6.578, 4.411, 10.433], [5.559, 8.701, 7.729], [4.116, 7.493, 10.03], [6.275, 10.399, 1.448], [10.418, 7.94, 6.602], [9.011, 0.535, 2.707], [7.961, 8.743, 3.237], [1.978, 5.997, 2.418], [7.133, 6.806, 9.927], [3.355, 10.375, 9.492], [3.052, 0.556, 6.767], [3.561, 4.22, 10.345], [4.305, 3.85, 2.656], [1.724, 5.904, 5.789], [10.276, 4.844, 0.909], [7.248, 7.124, 5.964], [2.753, 8.841, 1.418], [8.448, 10.609, 5.621]], "O": [[2.385, 3.44, 9.421], [2.297, 0.215, 8.267], [6.031, 4.021, 3.074], [10.522, 9.549, 0.514], [6.919, 5.451, 6.27], [8.579, 8.393, 1.654], [8.678, 10.536, 9.435], [0.734, 4.752, 2.157], [8.654, 7.239, 7.083], [1.633, 7.446, 1.404], [0.026, 6.211, 6.22], [8.827, 4.095, 1.562], [10.438, 3.409, 5.094], [5.613, 7.376, 9.049], [6.302, 9.237, 2.804], [8.727, 10.171, 3.922], [6.333, 5.933, 0.425], [9.393, 9.472, 6.531], [2.656, 9.187, 3.168], [4.207, 1.079, 10.226], [4.958, 10.084, 8.649], [7.173, 9.315, 7.874], [10.484, 0.95, 1.929], [10.189, 6.542, 0.724], [8.142, 4.265, 4.328], [2.768, 6.791, 6.84], [5.638, 7.798, 6.26], [7.175, 2.775, 6.023], [1.976, 1.673, 5.83], [2.111, 4.173, 5.911], [3.343, 5.935, 10.122], [6.741, 2.73, 0.045], [10.673, 8.386, 8.314], [1.106, 8.661, 5.855], [0.095, 2.866, 7.829], [7.601, 5.211, 9.262], [4.977, 0.584, 1.932], [3.035, 8.468, 8.865], [4.443, 1.629, 6.363], [10.677, 8.177, 3.307], [3.996, 3.271, 0.982], [3.474, 9.792, 6.238], [3.459, 2.699, 3.666], [8.311, 1.99, 3.399], [7.787, 7.366, 4.294], [6.483, 1.348, 8.476], [10.576, 4.041, 10.263], [6.589, 9.764, 10.723], [5.097, 3.879, 9.431], [3.621, 5.449, 2.495], [4.25, 8.212, 0.755], [4.769, 4.162, 5.492], [0.371, 1.295, 10.119], [8.396, 7.988, 9.877], [2.101, 1.21, 1.47], [9.346, 1.195, 5.947], [1.748, 6.558, 4.123], [2.306, 9.981, 0.116], [7.988, 0.137, 1.358], [6.713, 0.065, 5.74]], "Sr": [[4.741, 5.514, 7.455], [4.705, 10.417, 4.219], [1.066, 2.451, 3.141], [10.733, 0.219, 7.931], [0.973, 6.96, 9.804], [5.571, 6.885, 2.433], [9.001, 1.938, 10.794], [9.895, 5.817, 3.925], [9.07, 4.813, 7.487]]}}, "run_times": ["melt and quench on the learned potential PET-MAD-S 1.6 (with VASP's single points, to correct its pressure), 6 runs (98 to 103 atoms): 5,822 to 6,178 s each on 4 vCPUs (AMD EPYC).", "r²SCAN+rVV10 relaxation in VASP, 6 runs (98 to 103 atoms): 201 to 1,181 s each on 16 vCPUs (AMD EPYC, Intel Xeon).", "r²SCAN response to a field in VASP, 4 runs (103 atoms): 605 to 1,224 s each on 16 vCPUs (AMD EPYC, Intel Xeon).", "r²SCAN+rVV10 force constants in VASP, 4 runs (103 atoms): 427 to 936 s each on 16 vCPUs (AMD EPYC, Intel Xeon).", "r²SCAN+rVV10 elastic constants in VASP, 6 runs (98 to 103 atoms): 649 to 1,147 s each on 16 vCPUs (AMD EPYC, Intel Xeon).", "HSE06 levels in VASP, 4 runs (103 atoms): 147 to 230 s each on 16 vCPUs (Intel Xeon).", "r²SCAN optical spectrum in VASP, 4 runs (103 atoms): 322 to 687 s each on 16 vCPUs (AMD EPYC, Intel Xeon)."]}